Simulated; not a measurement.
{"formula": "CsCu4S3", "space_group": "P4/mmm", "property": "optical response and colour of a metal", "method": {"name": "r²SCAN", "program": "dft", "known_error": "In our tests on 21 metals, its reflectance near 633 nm missed the measured one by 4 percentage points in the median, but by 19 to 28 in copper, TiN and AuAl₂, and in an earlier test by 38 in VN."}, "notes": ["The spectrum is that of independent particles, without local fields or spin–orbit coupling. The free electrons' damping isn't calculated, but taken as 0.1 eV. The transitions between bands are smeared by 0.1 eV, and their lifetimes, which would smooth peaks and dips, are left out.", "A reflectance is a flat surface's at normal incidence, and the colour is that of its mirror reflection in daylight. They and ε are means over polarisations. The film is free-standing and has that mean ε, and the sunlight is AM1.5G. The sphere is far smaller than the wavelength, and a value for a range is a mean over photon energy. The dip is the lowest clear local minimum from 390 to 750 nm, and its place is only rough.", "r²SCAN puts the filled d bands of Cu too high, so any transitions from them begin too low, in a true metal by some tenths of an eV.", "The lowest plasmon is taken as the first energy at which ε₁ rises through zero with an ε₂ under 2, or under 5 if that zero is sharp. The strongest peak of energy loss can lie far higher. Over 8 eV ε₁ often grazes zero, so the plasmon can be many eV wide, and another zero could have counted. Its energy hasn't been tested against measurement."], "structure": {"cell": {"a": 3.952, "c": 9.67}, "sites": [["Cs", "1a", 0, 0, 0], ["Cu", "4i", 0, 0.5, 0.3525], ["S", "1b", 0, 0, 0.5], ["S", "2h", 0.5, 0.5, 0.2316]], "relaxed_in": "r²SCAN", "starting_structure": "a calculated one from the Materials Project"}, "values": {"unscreened_plasma_energy_of_free_electrons_eV": 2.01, "least_unscreened_plasma_energy_over_polarisations_eV": 0.56, "polarisation_of_plasmon_and_onset": "across c", "lowest_plasmon_eV": 14.15, "interband_onset_eV": null, "reflectance_percent": {"450 nm": 19, "550 nm": 24, "633 nm": 17, "650 nm": 15}, "permittivity_at_633_nm": {"ε1": 5.7, "ε2": 0.54}, "dip_in_reflectance": {"wavelength_nm": 720, "reflectance_percent": 9}, "interband_ε2": {"0.5 eV": 1.4, "0.75 eV": 2.2, "1 eV": 3.2, "1.25 eV": 3.6, "1.5 eV": 5.2, "2 eV": 0.62, "3 eV": 1.7, "5 eV": 6.7}, "colour_CIELAB": {"L*": 53, "a*": -6, "b*": 5, "C*": 8}, "sunlight_absorbed_by_an_opaque_piece_percent": 77, "daylight_through_a_10_nm_film_percent": 73, "width_of_hyperbolic_range_eV": 0.34, "absorption_of_a_small_sphere_in_water_um2_per_um3": {"400 to 700 nm": 5.1, "700 to 1350 nm": 7.4}, "mean_interband_ε2_from_800_to_2500_nm": 3.2}, "ground_state": {"method": "r²SCAN", "program": "dft", "energy_above_hull_meV_per_atom": 14, "magnetic_order": "none"}, "notes_on_the_results": {"notes": ["The free electrons' plasma energy is 2.01 eV (2.4 across c and 0.6 along c). The plasmon is given for light polarised across c, where the crystal conducts best. That polarisation's ε₁ first rises through zero at 0.90 eV, but with an ε₂ of 2.1 that is too damped to count as a plasmon. With such a loss a zero counts only if its width is under a fifth of its energy, and this one's width is 0.23 eV, which depends on the assumed damping. The lowest zero that is sharp, or has little loss, is the plasmon at 14.15 eV.", "Up to 8 eV, the mean ε₂ of the transitions between bands has local peaks of 5.5 at 1.4 eV, 3.9 at 2.3 eV and 8.4 at 5.8 eV. For light polarised across c, the ε₂ of the transitions between bands is already over 1 at 0.3 eV, the lowest energy that is looked at, so no onset is given. But it falls under 1 higher up. Counting only energies below 5 eV, it stays there longest from 1.77 eV, and that stretch ends at 2.04 eV. A clear window, in which it stays under 1 just above the plasmon, is looked for only where the plasmon lies under 5 eV.", "At 633 nm, depending on the polarisation, it reflects 18% across c and 15% along c, a contrast of 3 points.", "Between 0.5 and 5 eV, a small sphere of it in water absorbs with its most prominent peak at 0.75 eV, where its cross-section for each volume is 20 μm² per μm³ and ε is −3.3 + 2.8i for the polarisation that absorbs most. By 5 eV that cross-section has risen further, to 29. The sphere's plasmon needs ε₁ near −3.5 and a small ε₂.", "From 0.43 eV to 0.77 eV the crystal is hyperbolic: ε₁ is negative for one polarisation and positive for another, and in both larger in size than ε₂. The loss matters least at 0.56 eV, where ε is −12 + 4.3i across c and 7.7 + 2.7i along c. Its lower end is set by the positive ε₁, and just beyond it ε is 3.4 + 3.4i along c. Its upper end is set by the negative ε₁, and just beyond it ε is −2.5 + 2.6i across c."]}, "run_times": {"this_property": ["r²SCAN single point with independent-particle optics (8 atoms, 384 k-points, 45 empty bands): 9.5 min on 4 vCPUs (AMD EPYC)."]}}